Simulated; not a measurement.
{"formula": "Sn2TeS6", "space_group": "P-31m", "property": "electronic permittivity and Born charges", "method": {"name": "HSE06 perturbation theory, with the ions held, on the structure from r²SCAN+rVV10", "program": "dft", "known_error": "In our tests of HSE06 on 19 crystals without moments, the electronic permittivity was typically 2% from the measured one, and at worst 35% too low."}, "notes": ["The indices and the reflectance, at normal incidence, hold well below the gap and above the vibrations, and the polarisability is by Clausius and Mossotti's relation. A single permittivity is a mean over directions, and the single index and the reflectance follow from the mean electronic permittivity. The principal indices are listed lowest first, and the birefringence is their spread.", "Tensors have x along a and y in the plane of a and b, and a Born tensor is that of the atom at its site's listed position, with a row for each direction of the field.", "The structure's stability wasn't tested in HSE06.", "The values leave out spin–orbit coupling.", "The remaining notes are on the crystal's structure and ground state.", "Without spin–orbit coupling, a narrow gap in r²SCAN+rVV10 of a compound of Sb, Te, Hg or Tl can be too wide as well as too narrow."], "caution": "Some of these results are doubtful; see the notes after them.", "values": {"electronic_permittivity": 8.66, "refractive_index": 2.94, "principal_refractive_indices": [2.31, 3.212, 3.212], "birefringence": 0.902, "reflectance_below_the_gap": 0.243, "electronic_polarisability_Å3_per_formula_unit": 36.7, "electronic_permittivity_tensor": [[10.3, 0, 0], [0, 10.3, 0], [0, 0, 5.34]], "born_charges_e": [{"site": "Sn", "mean": 4.09, "tensor": [[5.56, 0, 0], [0, 5.56, 0], [0, 0, 1.15]]}, {"site": "Te", "mean": 6.13, "tensor": [[8.01, 0, 0], [0, 8.01, 0], [0, 0, 2.36]]}, {"site": "S", "mean": -2.38, "tensor": [[-4.32, 0, -0.78], [0, -2.05, 0], [-0.48, 0, -0.78]]}]}, "structure": {"cell": {"a": 6.427, "c": 5.988}, "sites": [["Sn", "2c", "1/3", "2/3", 0], ["Te", "1a", 0, 0, 0], ["S", "6k", 0.3456, 0, 0.2485]], "relaxed_in": "r²SCAN+rVV10", "starting_structure": "a calculated one from the Alexandria database"}, "ground_state": {"method": "r²SCAN+rVV10", "program": "dft", "energy_above_hull_meV_per_atom": 38, "magnetic_order": "none"}, "notes_on_the_results": {"notes": ["Where the gap without exact exchange is narrow or closed, as it is here, HSE06's electronic permittivity can be far off."]}, "run_times": {"this_property": ["HSE06 single point (9 atoms, 3×3×3 k-mesh): 11 s on 16 vCPUs (Intel Xeon).", "HSE06 DFPT permittivity and Born charges with their ground state (9 atoms, 3×3×3 k-mesh, further k-points of its own for the field's response): 1.9 min on 16 vCPUs (Intel Xeon).", "Together these used 34 vCPU-minutes."]}}